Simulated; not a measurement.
{"formula": "LaTe", "space_group": "P6_3/mmc", "property": "Bader charges", "method": {"name": "r²SCAN+rVV10, with Bader's analysis of the density", "program": "our DFT code", "known_error": "In our tests on over 100 crystals, our DFT code's and VASP's mean charges of an element differed by 0.01 e in the median, and by about 0.3 e at most, in perchlorates, where our DFT code's match a calculation with all the electrons."}, "notes": ["A Bader charge is not an oxidation state: in a salt it's usually smaller, and in an alloy it also counts how the atoms share the space.", "Our own script averages the atoms' charges, and gives any maximum of the density on a bond between two like atoms of a non-metal or metalloid to those atoms.", "Electrons between the atoms, as in an electride, count as an atom's unless the density has a maximum there.", "The values leave out spin–orbit coupling."], "caution": "The crystal's structure or ground state is in some doubt; see the notes after the results.", "structure": {"cell": {"a": 4.398, "c": 8.098}, "sites": [["La", "2c", "1/3", "2/3", 0.25], ["Te", "2a", 0, 0, 0]], "relaxed_in": "r²SCAN+rVV10", "starting_structure": "a calculated one from the Alexandria database"}, "values": {"mean_charges_e": {"La": 1.39, "Te": -1.39}, "mean_basin_volumes_Å3": {"La": 27.0, "Te": 40.8}}, "ground_state": {"method": "r²SCAN+rVV10", "program": "our DFT code", "energy_above_hull_meV_per_atom": 44, "magnetic_order": "antiferromagnetic"}, "notes_on_the_results": {"notes": ["The remaining notes are on the crystal's structure and ground state.", "The crystal lies 44 meV per atom above another structure of this formula, a measured one (COD 4344351) in space group Fm-3m.", "Only some starts reach its moments, and DFT often gives such a metal moments that the real one lacks, so this one's may not be real."]}, "run_times": {"this_property": ["Our DFT code, r²SCAN+rVV10 single point with Bader charges (4 atoms, 2,025 k-points, spin-polarised): 53 s on 16 vCPUs (Intel Xeon)."]}}